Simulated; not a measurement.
{"series": "MoCp2Cl2* + O* → MoCpCl2* + cyclo[CH(O)CHCHCHCH]* (Cp is cyclopentadienyl, C5H5) on Mo(110)", "what_changes": "the layer that covers the face", "about": "These values are gathered from the members' own records, and the series may have further members that aren't given here. A pair of members is compared in the methods that have both. The methods disagree on it if two put it in opposite orders, each by more than any stated margin, and it's otherwise too close to tell if one is within that margin. Signs are counted likewise. A percentage is null where the mean size is within the margin. Agreement between methods doesn't show that they're right.", "quantities": [{"quantity": "the top above the reactants, in eV", "methods_and_checks": ["Plane-wave PAW DFT. rev-vdW-DF2 made the structures and vibrations, from starts that learned potentials proposed, and r²SCAN+rVV10, optB88-vdW and RPBE are single points on those structures. optB88-vdW is close kin to rev-vdW-DF2, so their agreement shows little. RPBE has no dispersion, so it binds large fragments too weakly, to the slab and to each other. A star marks what is adsorbed. Energies are electronic, with no zero-point energy unless they say so. PET-MAD ran with D3 dispersion. A covered cell keeps its whole layer, and no barrier to getting through that is counted. Against 15 barriers of small molecules on Ru, Rh, Ir and NiAl, derived from measurements (three are those of functionals that match molecular beams, one of them RPBE), the mean absolute error was 0.41 eV (46% of the mean size) in rev-vdW-DF2, 0.50 (55%) in r²SCAN+rVV10, 0.35 (39%) in optB88-vdW and 0.16 (18%) in RPBE. On average rev-vdW-DF2 put the 7 from the gas 0.56 eV (77%) too low, the 5 splittings on the surface 0.29 eV (31%) too low and the 3 recombinations 0.28 eV (22%) too high. In rev-vdW-DF2, 29 differences between them of over 0.2 eV (0.87 on average) were 58% off, and 86% had the right sign. So rev-vdW-DF2 missed our pass mark (0.2 eV and 25%, with differences under 50% off and 85% right in sign). RPBE met it. Trends between faces are barely tested. No measured case had a halogen, a precursor or a large ligand, or was on Mo or a silicide. That check is of clean faces. Among spectators only two values were checked, water's binding among O on Ru and CO's barrier to burning among O on Rh (with 0.44 of a layer, against the measured 0.5), and the mean absolute error was 0.18 eV (20% of the mean size) in rev-vdW-DF2, 0.33 (37%) in r²SCAN+rVV10, 0.18 (21%) in optB88-vdW and 0.27 (30%) in RPBE. These are too few for a pass."], "members": [{"member": "none", "note": "On the lowest proposed path DFT couldn't converge this step's saddle, so the barrier is only an estimate, which may be too high or too low.", "rev-vdW-DF2": 1.05, "r²SCAN+rVV10": 0.93, "optB88-vdW": 0.94, "RPBE": 0.76}, {"member": "O*, 16 in the cell, or 9.1 a nm²", "note": "On the lowest proposed path DFT couldn't converge this step's saddle, so the barrier is only an estimate, which may be too high or too low. Its own record lists doubts.", "rev-vdW-DF2": 0.95, "r²SCAN+rVV10": 1.07, "optB88-vdW": 1.08, "RPBE": 1.84}], "agreement": {"margin": 0.05, "all methods but RPBE": {"on_each_member's_sign": {"agree": 2, "disagree": 0}, "on_each_pair's_order": {"agree": 0, "disagree": 1}}, "all methods": {"on_each_member's_sign": {"agree": 2, "disagree": 0}, "on_each_pair's_order": {"agree": 0, "disagree": 1}}, "r²SCAN+rVV10 against rev-vdW-DF2": {"on_each_member's_sign": {"agree": 2, "disagree": 0}, "on_each_pair's_order": {"agree": 0, "disagree": 1}, "mean_difference": 0.0, "mean_absolute_difference_as_percent_of_the_mean_size": 12.0, "mean_absolute_difference_in_changes_between_members_as_percent_of_their_mean_size": 240.0}, "optB88-vdW against rev-vdW-DF2": {"on_each_member's_sign": {"agree": 2, "disagree": 0}, "on_each_pair's_order": {"agree": 0, "disagree": 1}, "mean_difference": 0.01, "mean_absolute_difference_as_percent_of_the_mean_size": 12.0, "mean_absolute_difference_in_changes_between_members_as_percent_of_their_mean_size": 240.0}, "RPBE against rev-vdW-DF2": {"on_each_member's_sign": {"agree": 2, "disagree": 0}, "on_each_pair's_order": {"agree": 0, "disagree": 1}, "mean_difference": 0.3, "mean_absolute_difference_as_percent_of_the_mean_size": 59.0, "mean_absolute_difference_in_changes_between_members_as_percent_of_their_mean_size": 1180.0}}}]}